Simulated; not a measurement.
{"property": "formation energy and charge levels of a defect in a 2D semiconductor or insulator", "host": "monolayer h-BN (honeycomb)", "formula": "BN", "defect": "Ge on a site of N", "symbol": "Ge_N", "series": ["Atoms on a site of N, in monolayer h-BN, with what is put in changing", "Monolayers with Ge on the site of an anion, with the host changing"], "method": "Plane-wave PAW DFT in our DFT code, on a free-standing monolayer that repeats only in its plane, with no symmetry and no vibrations. r²SCAN+rVV10 made 65 rough relaxations in a cell of 50 sites at one k-point, from different sites, remade bonds, random moves and net spins, and from the lowest neutral shapes among 120 relaxations in the learned potential PET-MAD and in another. r²SCAN+rVV10 relaxed the lowest few at each charge in the main cell of 162 sites at Γ, and HSE06, which has no dispersion here, relaxed the lowest few of those, and each charge's shape at the next. r²SCAN+rVV10 also tried HSE06's lowest. rev-vdW-DF2 relaxed only r²SCAN+rVV10's lowest, or failing that HSE06's. Each of these three functionals has its own lattice, which is held. Forces were brought under 0.025 eV/Å. The charges from −2 to +2 were tried. The screened hybrid is a single point on HSE06's structure. It is r²SCAN with a share of exact exchange that follows the sheet's calculated screening, from 18% at short range to 100% at long range. Spin–orbit coupling is only in the values that name it, which are single points with any moment along the normal. Each listed charge's lowest state in the main cell was tested by our DFT code's search for lower electronic states. A charged cell is corrected to a lone defect by our own form of the dielectric-slab correction (after Komsa and others, Phys. Rev. X 4, 031044), with r²SCAN+rVV10's static polarisabilities and the far atoms' potentials.", "lab_check_and_known_error": "This kind missed its lab check for levels, sites and ionisation energies, and passed it for the type of doping. The levels were measured by tunnelling in Mo and W dichalcogenides on substrates, while these sheets are free, and are themselves uncertain by 0.1 to 0.35 eV. With spin–orbit shifts added, HSE06's one-electron levels missed 21 measured depths by 0.30 eV on average (14% of the gap, against a mark of 10%), mostly by being shallower, and ordered 87% of clearly different pairs rightly. Its charge transition levels missed 12 by 0.29 eV (15%), the screened hybrid's by 0.27 (14%), and both ordered only 55% rightly. HSE06 had the measured type of doping in 24 of 26 cases, and the site, shape or spin in 10 of 14, some of them measured on thicker crystals, and two hosts' ionisation energies missed by 3% on average. Before doubtful measurements were set aside those were 25 of 29, 10 of 15 and, for three hosts, 6%. No formation energy was checked against a measurement. In r²SCAN+rVV10, and mostly in Mo and W dichalcogenides, a cell about twice as large moved formation energies and levels by 0.02 eV on average (under 1% of the mean energy or gap), though a shallow carrier's can move by 0.2. In that functional VASP repeated 49 formation energies to 0.02 eV on average (0.7% of their mean size), and 99 levels to under 0.01 eV (0.3% of the gap). In 59 cases from across this kind, a search with three times the starts found an HSE06 state that was over 0.1 eV lower (4% of a typical gap) at 10 of 195 charges, by up to 0.85 eV, though at none in a Mo or W dichalcogenide.", "definitions": "A defect counts as named while its guests stay near their sites and no other atom leaves its own by most of a bond. Other defects of the same atoms, such as swaps, weren't searched in full. Charge transition levels are thermodynamic, between the lowest shapes and spins found at each charge, and include the weakly screened energy of charging a sheet in vacuum. Of the band gaps, only the screened hybrid's and G₀W₀'s have that energy too, so a level just beyond another method's edge (a negative depth) can be inside a free sheet's gap. The screened hybrid's depths can be a few tenths of an eV too large, as its gap is mostly wider than G₀W₀'s and lacks spin–orbit coupling. A substrate or a dielectric would narrow the gap, and make donors and acceptors shallower. A carrier spreads over the cell if its mean weight on the outer half of the atoms is over 60% of that on all. A charge that is only such a carrier isn't counted, and a method that doesn't hold a charge has no value for its levels. A defect that is positive at mid-gap acts as a donor, and one that is negative as an acceptor, while a neutral one may still be a deep trap. There two charges are given where a level lies within 0.1 eV, and a neutral defect's spread carrier counts as given up. The screening length is 2π times the in-plane polarisability. One-electron levels are Kohn–Sham eigenvalues above that method's valence band, aligned by the far atoms with no charge correction. They're among the ten bands on either side of the last filled one, less those that spread over the cell. Without spin or spin–orbit coupling each holds two electrons. HSE06's solid reservoirs have r²SCAN+rVV10's cells, which are scaled to its own minimum unless they hold layers, chains or molecules. In a limit that is rich in one of the host's elements, the monolayer sets the other's, and no further compound is considered. A method in which the monolayer is unstable against its elements has no such limits. Heights count from the bent sheet, and nearest atoms are in Å from the defect's middle, with z along the normal. Moments are Hirshfeld's. A small v is a vacancy.", "notes": ["The bottom of this sheet's conduction band is a weakly bound state near the vacuum level, so depths from it are less sure.", "Ge_N(+1) bends or strains the whole cell, so its energy depends on the cell's size.", "Ge_N(-1) bends or strains the whole cell, so its energy depends on the cell's size.", "At the charge +2, r²SCAN+rVV10 didn't hold a further hole at the defect.", "At the charge -2, r²SCAN+rVV10 didn't hold a further electron at the defect."], "host_values": {"lattice_constants_Å": {"HSE06": [2.495], "r²SCAN+rVV10": [2.499], "rev-vdW-DF2": [2.509]}, "bonds_in_HSE06_Å": {"B–N": [1.44]}, "band_gap_eV": {"HSE06": 5.67, "screened hybrid": 7.72, "r²SCAN+rVV10": 5.21, "rev-vdW-DF2": 4.36, "r²SCAN+rVV10 with spin–orbit coupling": 5.21, "G₀W₀ from r²SCAN, on HSE06's structure": 7.34}, "valence_band_from_the_vacuum_eV": {"HSE06": -6.57, "screened hybrid": -7.85, "r²SCAN+rVV10": -6.04, "rev-vdW-DF2": -5.97, "r²SCAN+rVV10 with spin–orbit coupling": -6.04}, "static_screening_length_in_r²SCAN+rVV10_Å": 8.6, "formation_energy_eV_per_formula_unit": {"HSE06": -2.67, "r²SCAN+rVV10": -2.69, "rev-vdW-DF2": -2.55}}, "formation_energy_when_neutral_eV": {"caution": "Some of these results are doubtful; see the notes after them.", "from diamond-structure Ge and N₂ gas": {"HSE06": 7.95, "r²SCAN+rVV10": 7.94, "rev-vdW-DF2": 7.61}, "on the two limits": "They are lower bounds, since a guest's own compounds with the host's elements may form first, which can raise them by several eV.", "B-rich, with Ge from diamond-structure Ge": {"HSE06": 5.28, "r²SCAN+rVV10": 5.26, "rev-vdW-DF2": 5.06}, "N-rich, with Ge from diamond-structure Ge": {"HSE06": 7.95, "r²SCAN+rVV10": 7.94, "rev-vdW-DF2": 7.61}, "notes_on_the_results": {"caution": ["The defect bends or strains the whole cell, so its energies depend on the cell's size, and a substrate would change them."]}}, "charge_with_the_Fermi_level_at_mid_gap": {"HSE06": "0", "screened hybrid": "0", "r²SCAN+rVV10": "0", "rev-vdW-DF2": "0"}, "charges_stable_within_the_gap": {"HSE06": [1, 0, -1], "screened hybrid": [1, 0, -1]}, "charge_transition_levels": [{"transition": "(+1/0)", "from_the_vacuum_eV": {"HSE06": -5.79, "screened hybrid": -6.03, "r²SCAN+rVV10": -5.82, "rev-vdW-DF2": -5.77, "r²SCAN+rVV10 with spin–orbit coupling": -5.82}, "above_the_valence_band_eV": {"HSE06": 0.78, "screened hybrid": 1.82, "r²SCAN+rVV10": 0.22, "rev-vdW-DF2": 0.21, "r²SCAN+rVV10 with spin–orbit coupling": 0.23}, "below_the_conduction_band_eV": {"HSE06": 4.89, "screened hybrid": 5.9, "r²SCAN+rVV10": 4.98, "rev-vdW-DF2": 4.16, "r²SCAN+rVV10 with spin–orbit coupling": 4.98}}, {"transition": "(0/-1)", "from_the_vacuum_eV": {"HSE06": -3.33, "screened hybrid": -3.35, "r²SCAN+rVV10": -3.31, "rev-vdW-DF2": -3.49, "r²SCAN+rVV10 with spin–orbit coupling": -3.31}, "above_the_valence_band_eV": {"HSE06": 3.23, "screened hybrid": 4.49, "r²SCAN+rVV10": 2.73, "rev-vdW-DF2": 2.48, "r²SCAN+rVV10 with spin–orbit coupling": 2.73}, "below_the_conduction_band_eV": {"HSE06": 2.43, "screened hybrid": 3.23, "r²SCAN+rVV10": 2.48, "rev-vdW-DF2": 1.88, "r²SCAN+rVV10 with spin–orbit coupling": 2.47}}], "agreement_of_the_methods": "HSE06, r²SCAN+rVV10 and rev-vdW-DF2 agree on the sign of the formation energy from the elements, and span 0.34 eV, or 4% of the largest. HSE06, screened hybrid, r²SCAN+rVV10 and rev-vdW-DF2 agree on its charge at mid-gap. From the vacuum, the 4 functionals' (+1/0) levels span 0.26 eV, or 5% of HSE06's gap. From the vacuum, the 4 functionals' (0/-1) levels span 0.18 eV, or 3% of HSE06's gap.", "states": [{"charge": 1, "method": "HSE06", "net_spin_μB": 0, "structure": "One Ge lies 1.71 Å along the normal from a site of N, with 3 B at 2.07, 2.28 and 2.30 Å. The sheet bends by 0.6 Å across the cell.", "Bader_charges_e": ["Ge +0.39"], "one_electron_levels_in_the_gap_eV": {"HSE06": ["2.06: empty, 47% on Ge, 31% on B, 22% on N", "3.32: empty, 59% on B, 24% on Ge, 17% on N", "5.09: empty, 71% on B, 19% on N, 9% on Ge", "5.56: empty, 68% on B, 24% on N, 9% on Ge"], "r²SCAN+rVV10 with spin–orbit coupling": ["1.18 (×2): empty", "2.70 (×2): empty", "4.42 (×2): empty", "4.85 (×2): empty", "4.89 (×2): empty", "4.97 (×2): empty", "5.17 (×2): empty"]}, "charge_correction_eV": 0.89, "nearest_atoms": ["Ge -0.01 -0.01 2.05", "B -1.33 0.64 0.29", "B -0.12 -1.45 0.29", "B 1.45 0.84 0.86", "N 1.19 -2.05 0.42", "N -1.19 2.06 0.43", "N -2.51 -0.02 -0.04", "N -1.28 -2.15 -0.04", "N 2.57 0.06 0.48", "N 1.33 2.21 0.49", "B 2.51 -1.37 0.41", "B 0.06 2.87 0.42", "B -2.55 -1.46 -0.12"], "next_states_found": [{"higher_by_eV": {"HSE06": 0.17}, "net_spin_μB": 2, "structure": "One Ge lies 1.74 Å along the normal from a site of N, with 3 B at 2.23 Å. The sheet bends by 0.5 Å across the cell."}]}, {"charge": 0, "method": "HSE06", "net_spin_μB": 1, "structure": "One Ge lies 1.37 Å along the normal from a site of N, with 3 B at 2.00 Å. The sheet bends by 1.0 Å across the cell.", "largest_moments_μB": ["Ge 0.68", "B 0.07", "B 0.07", "B 0.07"], "Bader_charges_e": ["Ge +0.26"], "one_electron_levels_in_the_gap_eV": {"HSE06": ["0.45 (×2): up, filled, 43% on B, 29% on N, 28% on Ge", "0.52: up, filled, 58% on Ge, 28% on B, 14% on N", "5.39: up, empty, 72% on B, 16% on N, 13% on Ge", "0.65 (×2): down, filled, 44% on B, 28% on Ge, 28% on N", "2.67: down, empty, 54% on Ge, 36% on B, 10% on N"], "r²SCAN+rVV10 with spin–orbit coupling": ["0.26: filled", "0.50: filled", "0.66: filled", "0.87 (×2): filled", "2.16: empty", "4.31: empty", "4.43: empty"]}, "nearest_atoms": ["Ge 0.00 0.00 2.31", "B 0.00 -1.70 1.26", "B -1.47 0.85 1.26", "B 1.47 0.85 1.26", "N -1.29 2.21 0.81", "N 1.27 -2.23 0.82", "N 2.56 0.01 0.82", "N 1.29 2.21 0.81", "N -2.56 0.01 0.82", "N -1.27 -2.23 0.82", "B 2.51 -1.45 0.73", "B 0.00 2.89 0.73", "B -2.51 -1.45 0.73"], "next_states_found": [{"higher_by_eV": {"HSE06": 0.01}, "net_spin_μB": 1, "structure": "One Ge lies 1.62 Å along the normal and 0.07 Å sideways from a site of N, with 3 B at 2.06 (×2) and 2.19 Å. The sheet bends by 0.8 Å across the cell."}]}, {"charge": -1, "method": "HSE06", "net_spin_μB": 0, "structure": "One Ge lies 1.56 Å along the normal from a site of N, with 3 B at 2.02 Å. The sheet bends by 0.8 Å across the cell.", "Bader_charges_e": ["Ge +0.06"], "one_electron_levels_in_the_gap_eV": {"HSE06": ["0.44: filled, 85% on N, 14% on B", "2.25 (×2): filled, 49% on B, 30% on Ge, 21% on N", "2.43: filled, 55% on Ge, 35% on B, 9% on N"], "r²SCAN+rVV10 with spin–orbit coupling": ["0.46 (×2): filled", "2.06 (×2): filled", "2.16 (×4): filled"]}, "charge_correction_eV": 0.98, "nearest_atoms": ["Ge 0.00 0.00 2.38", "B -1.37 0.79 1.13", "B 1.37 0.79 1.13", "B 0.00 -1.58 1.14", "N -1.27 2.19 0.68", "N 1.27 2.19 0.68", "N 1.26 -2.20 0.68", "N 2.53 0.01 0.68", "N -2.53 0.01 0.68", "N -1.26 -2.20 0.68", "B 0.00 2.87 0.60", "B 2.49 -1.44 0.60", "B -2.49 -1.44 0.61"]}], "lowest_neutral_shapes_of_the_search": [{"method": "r²SCAN+rVV10, roughly, in the small cell", "above_the_lowest_eV": 0.0, "net_spin_μB": 1, "structure": "One Ge lies 1.62 Å along the normal and 0.06 Å sideways from a site of N, with 3 B at 2.05 (×2) and 2.19 Å. The sheet bends by 0.5 Å across the cell."}, {"method": "r²SCAN+rVV10, roughly, in the small cell", "above_the_lowest_eV": 0.11, "net_spin_μB": 1, "structure": "One Ge lies 1.38 Å along the normal from a site of N, with 3 B at 2.00 Å. The sheet bends by 0.6 Å across the cell."}], "run_times": ["r²SCAN+rVV10 single point in our DFT code (50 atoms): 9 s on 4 vCPUs (AMD EPYC).", "r²SCAN+rVV10 rough relaxations of the search, up to eight in turn, in our DFT code, 16 runs (50 atoms): 28 to 4,469 s each on 4 vCPUs (AMD EPYC, Intel Xeon).", "relaxations with a learned potential, and not DFT (50 atoms): 3 s on one shared H100.", "relaxations with the learned potential PET-MAD, and not DFT (50 atoms): 117 s on 16 vCPUs (AMD EPYC).", "r²SCAN+rVV10 single point in our DFT code, 5 runs (162 atoms): 28 to 63 s each on 16 vCPUs (AMD EPYC).", "r²SCAN+rVV10 relaxation in our DFT code, 10 runs (162 atoms): 123 to 1,396 s each on 16 vCPUs (AMD EPYC, Intel Xeon).", "HSE06 single point in our DFT code (162 atoms): 16 s on one H200.", "HSE06 relaxation in our DFT code, 10 runs (162 atoms): 16 to 73 s each on one H200.", "HSE06 search for a lower electronic state in our DFT code, 3 runs (162 atoms): 29 to 36 s each on one H200.", "r²SCAN+rVV10 search for a lower electronic state in our DFT code, 4 runs (162 atoms): 152 to 205 s each on 16 vCPUs (AMD EPYC).", "screened hybrid single point in our DFT code (162 atoms): 33 s on one H200.", "screened hybrid single point with a search for a lower electronic state in our DFT code, 3 runs (162 atoms): 35 to 80 s each on one H200.", "rev-vdW-DF2 single point in our DFT code (162 atoms): 27 s on 16 vCPUs (AMD EPYC).", "rev-vdW-DF2 relaxation with a search for a lower electronic state in our DFT code, 3 runs (162 atoms): 168 to 255 s each on 16 vCPUs (AMD EPYC).", "r²SCAN+rVV10 spin–orbit single point in our DFT code (162 atoms): 14 s on one H200.", "r²SCAN+rVV10 spin–orbit single point with a search for a lower electronic state in our DFT code, 2 runs (162 atoms): 15 to 21 s each on one H200.", "HSE06 search for a lower electronic state in our DFT code (162 atoms): 784 s on 16 vCPUs (AMD EPYC).", "r²SCAN+rVV10 spin–orbit single point with a search for a lower electronic state in our DFT code (162 atoms): 12 s on one H100."]}